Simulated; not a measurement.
{"reaction": "HfCl3(OiPr) → HfCl2(OiPr) + Cl", "what": "Loss of Cl from trichloro(isopropoxo)hafnium as a radical, in the gas", "ligands": {"OiPr": "isopropoxo"}, "about": "Each species is calculated as one uncharged molecule in vacuum, in its lowest form found, whatever its form in a real solid, liquid or vapour. Molecules are chosen to fill series, and some have never been made.", "series": ["Loss of Cl from MCl3(OiPr) as a radical, in the gas", "Loss of X from Hf(OiPr)X3 as a radical, in the gas", "Loss of Cl from HfCl3Z as a radical, in the gas", "Loss of Cl from HfClₙ(OiPr)₄₋ₙ as a radical, in the gas"], "method": {"program": "The DFT code, in Gaussian basis sets, with all electrons and scalar relativity (X2C).", "structures": "Shapes, conformers and spins were searched with the learned potential OrbMol-v2. The lowest few of each spin were then relaxed in PBE0-D3(BJ), which also gave the harmonic vibrations. That used x2c-TZVPPall on C and H, and the energies' basis on other atoms.", "energies": "Single points on those structures, each with a search for lower electronic states, in x2c-TZVPPall (quadruple zeta from K on) with added diffuse functions, and with no counterpoise correction. Open shells are unrestricted, and so is a singlet where that lowers it. Each species has the spin that is lowest in ωB97M-V, which is the main method. ωB97M(2) is a double hybrid. Its second-order term can fail badly for a partly filled d shell, above all in the first row.", "CCSD(T)": "On restricted Hartree–Fock orbitals, in x2c-TZVPPall, plus MP2's change on going to x2c-QZVPPall with added diffuse functions. Hf to Hg instead have cc-pwCVTZ-PP and cc-pwCVQZ-PP, with core potentials. The valence is correlated, with any shells just under it, and the rest is frozen. It isn't extrapolated to a complete basis.", "thermal_terms": "An ideal gas at 1 bar, of rigid rotors with PBE0-D3(BJ)'s unscaled harmonic vibrations. The entropy of modes under about 100 cm⁻¹ is damped by Grimme's formula. Only one conformer counts, so entropies and free energies of floppy molecules are rough. All the methods share these terms, and the spin–orbit shift.", "charges_and_bond_orders": "Intrinsic charges and spin populations come from the DFT code's own form of intrinsic atomic orbitals, and bond orders are Wiberg–Mayer indices in similar orbitals.", "spin_orbit_coupling": "Its shift is that of self-consistent two-component PBE0, in a triple-zeta basis with spin–orbit core potentials on heavy atoms. A light degenerate radical has its first-order lowering instead, and a free F, Cl or Br atom has its hydride's shift plus that lowering (an atom's from the DFT code's built-in PBE atom)."}, "check_against_measurements": "This reaction counts as unchecked, as the check had too few cases like it. On 30 measured transition metals' bond enthalpies (nearly all to F, Cl or methyl, and none of them to Zr or Hf), ωB97M-V is off by a mean of 18 kJ/mol (4.8%), and passes the marks that were set beforehand.", "check_of_the_search": "Of 139 random reactions that were searched again, with 2.5 times the effort and other random starts, 0 of 263 species and 2 of 32 saddles came out over 4 kJ/mol lower. The largest fall in a barrier was 41 kJ/mol (13%). The reaction enthalpies moved by a mean of 0.1 kJ/mol (0.04%). That leaves out 1 whose repeat hadn't ended.", "products_less_reactants": {"enthalpy_at_298_K_kJ_per_mol": {"ωB97M-V": 512.6, "PBE0-D3(BJ)": 506.6, "r²SCAN-D4": 511.0, "ωB97M(2)": 510.0, "CCSD(T)": 509.3}, "agreement": "The 5 values agree on its sign. They span 6 kJ/mol, or 1% of ωB97M-V's.", "its_parts_kJ_per_mol": {"ωB97M-V electronic energy": 518.8, "spin–orbit shift": -3.9, "PBE0-D3(BJ) zero-point energy": -4.3, "heating to 298 K": 2.0}, "PBE0-D3(BJ)_entropy_at_298_K_J_per_mol_K": 140, "ωB97M-V_Gibbs_energy_at_1_bar_kJ_per_mol": {"298 K": 471, "500 K": 442, "700 K": 414}, "D3(BJ)_dispersion's_part_of_PBE0's_value_kJ_per_mol": 8.3}, "the_broken_bond_in_PBE0-D3(BJ)": {"ligand": "Cl", "distances_Å": {"Hf–Cl": 2.328}, "bond_order": 1.0, "relaxed_force_constant_N_per_m": 242, "ligand's_intrinsic_charge_e": -0.36, "ligand's_Bader_charge_e": -0.65, "electronic_energy_to_part_the_unrelaxed_fragments_kJ_per_mol": 537, "their_relaxation_afterwards_kJ_per_mol": {"the rest": -25, "the ligand": 0}}, "ceilings_on_the_rate": {"method": "A rough ceiling, as no path was searched: the equilibrium constant, times the rate at which the two products would rejoin if every collision of hard spheres 5 Å across did so, and at most kT/h. A barrier to rejoining, a change of spin or the need to line up makes the real rate lower, perhaps by powers of ten. It's the forward rate alone, in the high-pressure limit, so a small molecule at a reactor's pressure can be far slower, and a surface far faster. The rates aren't checked against measurements, and an error of 10 kJ/mol changes one 8-fold at 300 °C. The methods share their entropies, whose error can be tenfold too, and isn't in the spread.", "200 °C": {"log10_of_the_rate_per_s": {"ωB97M-V": -39.4, "PBE0-D3(BJ)": -38.7, "r²SCAN-D4": -39.2, "ωB97M(2)": -39.1, "CCSD(T)": -39.0}, "spread_across_methods_in_powers_of_ten": 0.7, "in_ωB97M-V": {"set_by": "the products' parting", "ΔH_kJ_per_mol": 513, "log10_of_the_prefactor_of_exp(−ΔH/RT)_per_s": 17.2}}, "300 °C": {"log10_of_the_rate_per_s": {"ωB97M-V": -29.6, "PBE0-D3(BJ)": -29.0, "r²SCAN-D4": -29.4, "ωB97M(2)": -29.3, "CCSD(T)": -29.3}, "spread_across_methods_in_powers_of_ten": 0.6, "in_ωB97M-V": {"set_by": "the products' parting", "ΔH_kJ_per_mol": 512, "log10_of_the_prefactor_of_exp(−ΔH/RT)_per_s": 17.1}}, "400 °C": {"log10_of_the_rate_per_s": {"ωB97M-V": -22.6, "PBE0-D3(BJ)": -22.2, "r²SCAN-D4": -22.5, "ωB97M(2)": -22.4, "CCSD(T)": -22.4}, "spread_across_methods_in_powers_of_ten": 0.5, "in_ωB97M-V": {"set_by": "the products' parting", "ΔH_kJ_per_mol": 512, "log10_of_the_prefactor_of_exp(−ΔH/RT)_per_s": 17.1}}}, "species": [{"species": "HfCl3(OiPr)", "name": "trichloro(isopropoxo)hafnium", "formula": "C3H7Cl3HfO", "spin": "singlet", "starts_relaxed": {"by the learned potential": 24, "by DFT, until clearly higher": 2}, "in_PBE0-D3(BJ)": {"bonds_to_the_centre": [{"ligand": "Cl", "count": 3, "distances_Å": {"Hf–Cl": 2.328}, "bond_order": 1.0, "relaxed_force_constant_N_per_m": 242, "ligand's_intrinsic_charge_e": -0.36}, {"ligand": "OiPr", "count": 1, "distances_Å": {"Hf–O": 1.857}, "bond_order": 1.18, "relaxed_force_constant_N_per_m": 502, "ligand's_intrinsic_charge_e": -0.23}], "angles_degrees": {"Cl–Hf–Cl": [110, 111], "Cl–Hf–O": [108]}, "centre's_charge_e": {"intrinsic": 1.32, "Bader": 2.49}, "dipole_moment_D": 3.66, "highest_filled_level_eV": -8.93, "orbital_gap_eV": 7.72, "zero_point_energy_kJ_per_mol": 266.9, "entropy_at_298_K_J_per_mol_K": 478, "strongest_harmonic_infrared_bands_[cm⁻¹,km/mol]": [[382, 166], [1066, 121], [1182, 220], [1200, 290], [3137, 37]], "atoms_Å": "Hf 0.000 0.000 0.000; Cl 2.082 0.750 0.723; Cl 0.030 -0.438 -2.285; Cl -1.659 1.554 0.503; C -0.427 -3.943 0.556; C -0.773 -2.804 1.489; C -2.245 -2.752 1.837; O -0.396 -1.582 0.888; H 0.637 -3.940 0.318; H -0.673 -4.899 1.020; H -0.991 -3.855 -0.375; H -0.184 -2.894 2.409; H -2.542 -3.664 2.357; H -2.846 -2.661 0.930; H -2.460 -1.900 2.483"}}, {"species": "HfCl2(OiPr)", "name": "dichloro(isopropoxo)hafnium", "formula": "C3H7Cl2HfO", "spin": "doublet", "⟨S²⟩_in_ωB97M-V": 0.751, "starts_relaxed": {"by the learned potential": 32, "by DFT, until clearly higher": 2}, "in_PBE0-D3(BJ)": {"bonds_to_the_centre": [{"ligand": "Cl", "count": 2, "distances_Å": {"Hf–Cl": 2.335}, "bond_order": 0.97, "relaxed_force_constant_N_per_m": 229, "ligand's_intrinsic_charge_e": -0.39}, {"ligand": "OiPr", "count": 1, "distances_Å": {"Hf–O": 1.865}, "bond_order": 1.17, "relaxed_force_constant_N_per_m": 478, "ligand's_intrinsic_charge_e": -0.26}], "angles_degrees": {"Cl–Hf–Cl": [125], "Cl–Hf–O": [117, 118]}, "centre's_charge_e": {"intrinsic": 1.05, "Bader": 1.98}, "centre's_intrinsic_spin_population": 1.05, "dipole_moment_D": 3.5, "highest_filled_level_eV": -5.46, "orbital_gap_eV": 3.47, "zero_point_energy_kJ_per_mol": 262.6, "entropy_at_298_K_J_per_mol_K": 453, "strongest_harmonic_infrared_bands_[cm⁻¹,km/mol]": [[377, 85], [1065, 113], [1183, 149], [1204, 321], [3135, 39]], "atoms_Å": "Hf 0.000 0.000 0.000; Cl -1.680 1.584 -0.352; Cl 2.099 0.028 -1.021; C 0.094 -3.704 1.584; C -0.663 -2.475 2.041; C -2.161 -2.688 2.075; O -0.362 -1.395 1.185; H -0.233 -4.000 0.585; H 1.166 -3.509 1.555; H -0.088 -4.536 2.266; H -0.316 -2.189 3.040; H -2.416 -3.487 2.772; H -2.526 -2.966 1.084; H -2.674 -1.778 2.391"}}, {"species": "Cl", "name": "chlorine atom", "formula": "Cl", "smiles": "[Cl]", "spin": "doublet", "⟨S²⟩_in_ωB97M-V": 0.752}], "run_times": ["search over shapes, conformers and spins, with the learned potential OrbMol-v2, 2 runs (14 to 15 atoms): 41 to 52 s each on 4 vCPUs (AMD EPYC).", "PBE0-D3(BJ) relaxations and vibrations, in the DFT code, 2 runs (14 to 15 atoms): 429 to 560 s each on 8 vCPUs (AMD EPYC).", "single points in four functionals, with PBE0's charges and bond orders, in the DFT code, 2 runs (14 to 15 atoms): 144 to 226 s each on 8 vCPUs (AMD EPYC).", "PBE0-D3(BJ) relaxations and vibrations, in the DFT code (1 atoms): 5 s on 4 vCPUs (Intel Xeon).", "single points in four functionals, with PBE0's charges and bond orders, in the DFT code (1 atoms): 7 s on 4 vCPUs (Intel Xeon).", "PBE0 single points without and with spin–orbit coupling, in the DFT code, 2 runs (14 to 15 atoms): 15 to 93 s each on 8 vCPUs (AMD EPYC).", "CCSD(T) in a triple-zeta basis, and MP2 in a quadruple-zeta one, in the DFT code, 2 runs (14 to 15 atoms): 363 to 1,244 s each on 32 vCPUs (AMD EPYC, Intel Xeon).", "CCSD(T) in a triple-zeta basis, and MP2 in a quadruple-zeta one, in the DFT code, in which at least one calculation stopped for want of memory (14 atoms): 172 s on 16 vCPUs (AMD EPYC).", "PBE0 single points without and with spin–orbit coupling, in the DFT code (2 atoms): 3 s on 4 vCPUs (AMD EPYC).", "CCSD(T) in a triple-zeta basis, and MP2 in a quadruple-zeta one, in the DFT code (1 atoms): 4 s on 4 vCPUs (AMD EPYC).", "PBE0-D3(BJ) single points of the two unrelaxed fragments, in the DFT code (14 atoms): 43 s on 4 vCPUs (AMD EPYC)."]}